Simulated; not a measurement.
{"formula": "Pd2RhO6", "space_group": "P4_2/mnm", "property": "electric field gradients and quadrupole couplings", "method": {"name": "r²SCAN", "program": "dft", "known_error": "In our tests on 74 crystals, none a known magnet or with a U, 83 quadrupole couplings lay typically 10% from the measured ones, but small ones can be far off, and in four salts with nearly degenerate d orbitals Fe's Mössbauer splittings were mostly 1.6 to 3 times too large."}, "notes": ["The gradients are for atoms at rest. Vzz is the tensor's principal value of largest size. A coupling is the size of eQVzz/h, for the isotope's tabulated quadrupole moment Q (Stone, IAEA, INDC(NDS)-0833, 2021). A site's number counts its element's sites in the structure's order.", "The gradients are those of the magnetic state, whose order, uneven filling of the orbitals or slight distortion can give a site a gradient or an asymmetry that the structure's symmetry forbids. Where it makes a site's atoms differ, the largest is given. An NQR line leaves out the hyperfine field of that order, which would split it.", "The remaining notes are on the crystal's structure and ground state.", "Without a U, r²SCAN can turn an insulating oxide or halide with moments into a metal.", "r²SCAN can give a metal moments that are too large, or that the real one lacks, and can choose the wrong order."], "caution": "Some of these results are doubtful; see the notes after them.", "values": {"sites": {"Pd": {"Vzz_1e21_V_per_m2": null}, "Rh": {"Vzz_1e21_V_per_m2": -9.32, "asymmetry": 0.18}, "O1": {"Vzz_1e21_V_per_m2": -14.6, "asymmetry": 0.0, "Vzz_axis": "at right angles to c", "isotope": "17O", "quadrupole_coupling_size_MHz": 9.02, "highest_NQR_line_MHz": 2.71}, "O2": {"Vzz_1e21_V_per_m2": -16.2, "asymmetry": 0.29, "Vzz_axis": "at right angles to c", "isotope": "17O", "quadrupole_coupling_size_MHz": 10.0, "highest_NQR_line_MHz": 2.96}}}, "structure": {"cell": {"a": 4.519, "c": 9.377}, "sites": [["Pd", "4e", 0, 0, 0.333], ["Rh", "2a", 0, 0, 0], ["O", "4f", 0.3026, 0.3026, 0], ["O", "8j", 0.3087, 0.3087, 0.3349]], "relaxed_in": "r²SCAN", "starting_structure": "a calculated one from the Alexandria database"}, "ground_state": {"method": "r²SCAN", "program": "dft", "energy_above_hull_meV_per_atom": 31, "magnetic_order": "ferromagnetic", "kind_of_order_is_decided_in_this_method": false}, "notes_on_the_results": {"notes": ["In 10²¹ V/m², Vzz comes out as −4.61 (asymmetry 0.01) at Pd. That isn't given as a value, since it's what is left of large parts that cancel, on which our codes have disagreed.", "By Löwdin's projections, O1's p orbital along the axis of Vzz holds 1.82 electrons, and the two across it 1.50 each on average; O2's p orbital along the axis of Vzz holds 1.86 electrons, and the two across it 1.49 each on average. These counts move charge from anions to cations, so they compare only between sites with like neighbours, and to about 0.03 electron. In our tests such counts followed large changes of a gradient, but not always those of about 10%.", "At Rh, a coarser mesh of k-points may change the gradient by up to a quarter, or by 0.04 × 10²¹ V/m² where it is small.", "The remaining notes are on the crystal's structure and ground state.", "The magnetic order is undecided, since the lowest states are too close to rank with confidence.", "The ground state leaves out spin–orbit coupling, which is strong on Rh, and can change or remove the moments, and with them the order and any gap."]}, "run_times": {"this_property": ["r²SCAN single point with electric field gradients, 2 runs (18 atoms, spin-polarised): 25 s (486 k-points) and 33 s (968 k-points) on 16 vCPUs (AMD EPYC).", "r²SCAN single point (18 atoms, 512 k-points, spin-polarised): 1.9 min on 16 vCPUs (Intel Xeon).", "Together these used 45 vCPU-minutes."]}}